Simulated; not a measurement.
{"step": "Ni(CH2CCH2)(Cp)* → Ni(Cp)* + CH2CCH2*", "abbreviations": {"Cp": "cyclopentadienyl, C5H5"}, "face": "δ-Ni₂Si(100)", "about": "Part of a network of reactions for the thermal atomic layer deposition of Ni2Si on itself. The slab was cut from the crystal at rev-vdW-DF2's lattice (a = 5.016, b = 3.715, c = 7.040 Å), and is 6.9 Å thick, with its lowest 44% of atoms held and Ni outermost. In rev-vdW-DF2 it had the lowest surface energy, by only 1 to 3%, of 57 endings of 9 low-index faces that aren't polar, each in its smallest cell, at chemical potentials midway between those of the film's equilibria with its two neighbouring solids. In rev-vdW-DF2's tests of this slab with Cl, CO and an adatom, a finer k-mesh than the energies' moved an energy of adsorption by up to 0.007 eV (0.5%), a wider cell (where the site was the same) by 0.009 eV (0.7%), and more held layers by 0.07 eV (5.0%), where the percentages are of those energies' mean size. The film is taken to be this form of the crystal, though it may grow in another, or be amorphous.", "method": "Plane-wave PAW DFT in our DFT code. rev-vdW-DF2 made the structures and vibrations, from starts that learned potentials proposed, and r²SCAN+rVV10, optB88-vdW and RPBE are single points on those structures. optB88-vdW is close kin to rev-vdW-DF2, so their agreement shows little, and RPBE has no dispersion, so it binds large fragments too weakly. A star marks what is adsorbed. Each fragment is alone in its cell on a clean face, where a film that grows is crowded and rough. Energies are electronic, with no zero-point energy unless they say so. The slab is Ni48Si24, with its lowest 32 atoms held, in a cell of 1.05 nm² by 22.5 Å, with a dipole correction. Its k-mesh is 2×2 shifted for structures and 3×3 for energies, which are extrapolated from a Gaussian smearing of 0.2 eV. Each energy had a search for lower electronic states. rev-vdW-DF2's also tested for a magnet, and the other methods have spin only where it found one. Wavenumbers are with the slab held still, so by the reduced mass the stretch of a bond to one of its atoms is too low, by up to about half where that atom is much the lighter. Reactants and products are each at their lowest found, and apart, from runs that aren't among those timed here. Atoms count as bonded within 1.22 times the sum of their covalent radii plus 0.1 Å, and hollows of different stacking aren't told apart.", "search": "The learned potential PET-MAD began 32 scans, and refined the lowest, which it also tried at 24 other places. Another learned potential climbed from 32 copies of the lowest tops. DFT tried 2 of the lowest paths, and a lower one may exist. Moves between sites and conformers are taken to be faster than the step. One calculator jumped between all these structures, which is the likely cause of any warning on its trajectory's energy.", "known_errors": ["Against 15 barriers of small molecules on Ru, Rh, Ir and NiAl, derived from measurements (three are those of functionals that match molecular beams, one of them RPBE), the mean absolute error was 0.41 eV (46% of the mean size) in rev-vdW-DF2, 0.50 (55%) in r²SCAN+rVV10, 0.35 (39%) in optB88-vdW and 0.16 (18%) in RPBE. On average rev-vdW-DF2 put the 7 from the gas 0.56 eV (77%) too low, the 5 splittings on the surface 0.29 eV (31%) too low and the 3 recombinations 0.28 eV (22%) too high. In rev-vdW-DF2, 29 differences between them of over 0.2 eV (0.87 on average) were 58% off, and 86% had the right sign. So rev-vdW-DF2 missed our pass mark (0.2 eV and 25%, with differences under 50% off and 85% right in sign). RPBE met it. Trends between faces are barely tested. No measured case had a halogen, a precursor or a large ligand, or was on Mo or a silicide.", "In all 26 whole reactions that were checked against tabulated enthalpies (of metal halides, carbonyls and RuO₄), all four methods put the way from the gaseous precursor to the film too far uphill, by a mean 1.6 to 1.9 eV a molecule (47% to 57% of the mean size). Their spread doesn't show this error, and how it's shared among the steps is unknown.", "A random 162 steps were searched again on PET-MAD alone, about three times as hard and from another seed. In rev-vdW-DF2 its top was over 0.1 eV lower (about 14% of a typical barrier) in 24, and that much higher in 11. Only 10 of the lower ones were converged saddles that lead to the products, and those were at most 0.5 eV lower.", "As a test of the program alone, VASP made r²SCAN+rVV10 single points on the same structures for 1099 steps of smaller fragments without spin. Its barriers differed from our DFT code's by a mean 0.004 eV (0.6% of their mean size), and by at most 0.03."], "outcome": "The top is a saddle that was converged on DFT's forces, with a negative curvature along its mode. DFT relaxations from its two sides gave the structures before and after it. Those could stop at 0.05 eV/Å, so either may be a shelf and no true minimum.", "top_above_the_reactants_eV": {"rev-vdW-DF2": 0.31, "r²SCAN+rVV10": 0.28, "optB88-vdW": 0.36, "RPBE": 0.32, "range": "0.08 eV, 25% of their mean size (0.08 eV without RPBE)"}, "reaction_energy_eV": {"rev-vdW-DF2": -0.1, "r²SCAN+rVV10": -0.08, "optB88-vdW": -0.15, "RPBE": -0.29, "range": "0.21 eV, 135% of their mean size (0.07 eV without RPBE)", "signs": "agree"}, "rates": {"about": "By transition-state theory, at kT/h over the highest in free energy of the top and the two sides, with no tunnelling, diffusion or count of equivalent paths. Where two fragments meet, a constant is per site, and is to be multiplied by both coverages. The adsorbate's atoms vibrate harmonically on a rigid slab, with imaginary modes and those under 50 cm⁻¹ raised to that, which understates the entropy of what is loosely bound.", "°C": [200, 300, 400], "forward": {"rev-vdW-DF2_zero_point_change_to_the_top_eV": -0.01, "rev-vdW-DF2_prefactor_over_the_top_at_300_°C_per_s": "4.4e+12", "log10_rate_constant_per_s": {"rev-vdW-DF2": [9.4, 10.0, 10.4], "r²SCAN+rVV10": [9.7, 10.3, 10.7], "optB88-vdW": [8.9, 9.6, 10.1], "RPBE": [9.3, 9.9, 10.3], "range": [0.8, 0.7, 0.6], "range_without_RPBE": [0.8, 0.7, 0.6]}}, "backward": {"rev-vdW-DF2_zero_point_change_to_the_top_eV": -0.06, "rev-vdW-DF2_prefactor_over_the_top_at_300_°C_per_s": "1.2e+12", "log10_rate_constant_per_s": {"rev-vdW-DF2": [8.4, 9.0, 9.5], "r²SCAN+rVV10": [8.9, 9.4, 9.8], "optB88-vdW": [7.3, 8.2, 8.7], "RPBE": [6.2, 7.2, 7.9], "range": [2.7, 2.2, 1.9], "range_without_RPBE": [1.6, 1.2, 1.1]}}}, "in_rev-vdW-DF2": {"apart": {"Ni(CH2CCH2)(Cp)*": "Ni to 4 Ni and 2 Si; C to 1 Ni (×5); C to 2 Ni (×2)", "Ni(Cp)*": "Ni to 4 Ni and 2 Si; C to 1 Ni (×3)", "CH2CCH2*": "C to 1 Ni (×2); C to 2 Ni"}, "along_the_path": {"before": {"eV_against_the_top_on_the_structures_mesh": -0.3, "parting_Ni1–C5_Å": 1.92, "bonded": "Ni to 4 Ni and 2 Si; C to 2 Ni; C to 1 Ni (×6)"}, "top": {"eV_against_the_top_on_the_structures_mesh": 0.0, "parting_Ni1–C5_Å": 2.18, "bonded": "Ni to 4 Ni and 2 Si; C to 2 Ni; H to 1 Ni; C to 1 Ni (×6)"}, "after": {"eV_against_the_top_on_the_structures_mesh": -0.17, "parting_Ni1–C5_Å": 3.15, "bonded": "Ni to 4 Ni and 2 Si; C to 2 Ni; C to 2 Ni and 1 Si; C to 1 Ni (×5)"}}, "at_the_top": {"bonds_to_the_slab_Å": {"Ni1–Si(s)": [2.27, 2.37], "Ni1–Ni(s)": [2.46, 2.5, 2.65, 2.68], "C2–Ni(s)": [2.04, 2.21], "H3–Ni(s)": [1.8], "C5–Ni(s)": [2.06], "C6–Ni(s)": [2.12], "C9–Ni(s)": [2.15], "C11–Ni(s)": [2.14], "C13–Ni(s)": [2.19], "C17–Ni(s)": [2.19]}, "own_bonds_Å": {"C2–H3": 1.16, "Ni1–C5": 2.18, "C2–C5": 1.52, "C5–C6": 1.42, "C9–C11": 1.48, "C11–C13": 1.41, "Ni1–C15": 2.04, "C13–C15": 1.48, "C9–C17": 1.42, "C15–C17": 1.48}, "bader_charge_e": -0.88, "bader_charges_e": {"Ni1": 0.14, "C2": -0.28, "C5": -0.31, "C6": -0.15, "C9": -0.12, "C11": -0.12, "C13": -0.11, "C15": -0.14, "C17": -0.11}, "work_function_eV": {"clean": 4.95, "with_it": 4.22}, "d_band_centre_of_the_bonded_atoms_when_clean_eV": -1.52, "largest_move_of_a_slab_atom_Å": 0.57, "wavenumbers_cm-1": "120i 107 114 137 161 165 189 203 246 256 293 314 317 337 383 497 562 571 583 658 678 709 715 768 770 833 842 846 854 926 954 967 977 1030 1039 1048 1113 1216 1218 1248 1303 1335 1346 1386 1421 2300 2923 2950 2994 3065 3078 3088 3096 3103", "structure_Å": "Ni1 0.00 0.00 0.47; C2 -2.33 -1.03 1.19; H3 -3.19 -1.71 1.57; H4 -2.30 -0.23 1.96; C5 -1.03 -1.81 1.13; C6 -0.93 -2.99 1.91; H7 0.05 -3.40 2.17; H8 -1.74 -3.22 2.62; C9 2.87 2.10 1.94; H10 3.89 2.33 2.22; C11 1.79 3.11 1.94; H12 1.96 4.15 2.22; C13 0.56 2.43 2.05; H14 -0.38 2.87 2.38; C15 0.80 0.97 2.08; H16 0.25 0.38 2.83; C17 2.27 0.82 2.05; H18 2.77 -0.09 2.39; Ni(s) -0.45 -0.30 -1.97; Ni(s) 1.26 1.45 -1.40; Si(s) 1.85 -0.69 -0.66; Si(s) -0.91 1.89 -0.64; Ni(s) 0.15 -2.26 -0.49; Ni(s) -2.48 0.17 -0.47; Ni(s) -4.12 -1.62 0.03; Ni(s) -1.49 -3.99 0.12; Ni(s) 3.26 1.04 0.11; Ni(s) 0.73 3.44 0.11"}}, "doubts": ["Some of these results are doubtful; see the notes after them."], "notes_on_the_results": {"doubts": ["Ni(CH2CCH2)(Cp)* has a ring that lies on the slab, and holds its Ni by only one carbon, so it's well on the way to splitting."]}, "run_times": ["a search for a fragment's poses with the learned potential PET-MAD (90 atoms): 893 s on 16 vCPUs (AMD EPYC).", "a search for a step's saddles with the learned potential PET-MAD (90 atoms): 371 s on 16 vCPUs (Intel Xeon).", "rev-vdW-DF2 search for a saddle and its ends in our DFT code, with the learned potential PET-MAD choosing the steps (90 atoms): 654 s on 16 vCPUs (AMD EPYC).", "rev-vdW-DF2 relaxation of a slab in our DFT code (72 atoms): 23 s on 16 vCPUs (AMD EPYC).", "rev-vdW-DF2 single point on a slab in our DFT code, with a search for lower electronic states, 3 runs (72 to 90 atoms): 21 to 287 s each on 16 vCPUs (AMD EPYC).", "r²SCAN+rVV10 single point on a slab in our DFT code, with a search for lower electronic states, 2 runs (72 to 90 atoms): 89 to 136 s each on 16 vCPUs (AMD EPYC).", "optB88-vdW single point on a slab in our DFT code, with a search for lower electronic states, 2 runs (72 to 90 atoms): 32 to 85 s each on 16 vCPUs (AMD EPYC).", "RPBE single point on a slab in our DFT code, with a search for lower electronic states, 2 runs (72 to 90 atoms): 26 to 47 s each on 16 vCPUs (AMD EPYC).", "searches for saddles and their ends with a learned potential, and not DFT (90 atoms): 43 s on one shared H100.", "rev-vdW-DF2 force constants of an adsorbate by finite differences in our DFT code, 3 runs (90 atoms): 469 to 744 s each on 16 vCPUs (AMD EPYC)."]}